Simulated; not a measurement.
{"formula": "Zn8GaAl6", "space_group": "P-3", "property": "orbital make-up of the electronic states", "method": {"name": "r²SCAN, with Löwdin's projections of the states", "program": "our DFT code", "known_error": "In our tests on 61 crystals, our DFT code and VASP agreed within 0.05 eV on a centre and 1 point on a share nine times in ten, but another choice of orbitals often changes a share by 10 to 60% of itself, and typically moves a centre by 0.1 eV, or by 0.3 for an early metal's d and 0.7 for a metal's p."}, "notes": ["Our DFT code projects the states on free atoms' orbitals, made orthogonal by Löwdin's method, and our own script averages over energy, so counts and shares are approximate.", "A shell's centre is the mean energy of the middle 80% of its filled states, over all its element's atoms, and its marks are the means around their 10% and 90% points. Its count includes its share of the bonds, so a formally empty shell has one too.", "In our tests against measurement (in arXiv:1505.05245 and arXiv:2007.11150), r²SCAN put the d states of Zn and Cd 1.6 to 3.2 eV too high.", "Energies are from the Fermi level, and states are counted down to −17 eV. A shell may have gaps between its marks, so its centre is a mean and needn't be a level. Weight in a distant band can pull a mark far out, and the centre too.", "Densities of states are of both spins, and are converged to about 5%, except beside narrow peaks and in dips. Those at the Fermi level are averaged over about 0.1 eV, so beside a steep edge they take in its tail."], "caution": "Some of these results are doubtful; see the notes after them.", "values": {"filled_shells": {"Zn 3d": {"electrons_per_atom": 10.0, "centre_eV": -8.09, "lower_mark_eV": -8.6, "upper_mark_eV": -7.5}, "Ga 4s": {"electrons_per_atom": 1.5, "centre_eV": -5.08, "lower_mark_eV": -9.2, "upper_mark_eV": -1.0}, "Ga 4p": {"electrons_per_atom": 2.1, "centre_eV": -3.82, "lower_mark_eV": -8.4, "upper_mark_eV": -0.8}, "Al 3p": {"electrons_per_atom": 2.6, "centre_eV": -4.56, "lower_mark_eV": -8.9, "upper_mark_eV": -1.0}}, "states_at_the_fermi_level_per_eV_per_atom": 0.33, "mean_states_per_eV_per_atom_in_ranges_from_the_fermi_level": {"−1.5 to 0 eV": 0.29, "−0.3 to 0 eV": 0.3, "0 to 0.3 eV": 0.33, "0 to 1.5 eV": 0.36}, "shares_at_the_fermi_level_percent": {"Al 3p": 34, "Ga 4p": 6, "Ga 4s": 2, "Zn 3d": 2, "the rest": 55}, "states_at_the_fermi_level_per_eV_per_atom_of_its_element": {"Zn 3d": 0.013, "Ga 4s": 0.11, "Ga 4p": 0.31, "Al 3p": 0.28}}, "structure": {"cell": {"a": 7.539, "c": 4.902}, "sites": [["Zn", "2d", "1/3", "2/3", 0.3773], ["Zn", "6g", 0.0058, 0.3258, 0.5817], ["Ga", "1a", 0, 0, 0], ["Al", "6g", 0.1343, 0.6991, 0.9212]], "relaxed_in": "r²SCAN", "starting_structure": "a calculated one from the Alexandria database"}, "ground_state": {"method": "r²SCAN", "program": "our DFT code", "energy_above_hull_meV_per_atom": 120, "magnetic_order": "none"}, "notes_on_the_results": {"notes": ["Within 1.5 eV of the Fermi level the density of states, per eV and atom and averaged over about 0.1 eV, is highest (0.40) at +1.40 eV. Within 1.5 eV of the Fermi level it is lowest (0.25) at −1.00 eV.", "The rest of the states lies in shells that aren't named, such as most elements' outer s, or in no orbital, as between the atoms. At the Fermi level it is so large that the named shells are a poor description. Most metals' empty p shells aren't projected on, so their neighbours' counts and shares take in part of that weight."]}, "run_times": {"this_property": ["Our DFT code, r²SCAN single point with density of states (15 atoms, 252 k-points, 1,400-point k-mesh for the density of states): 64 s on 16 vCPUs (Intel Xeon)."]}}